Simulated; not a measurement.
{"material": "amorphous In₃₈Sn₃₅Zn₂₇ oxide", "nominal_atomic_percent": {"In": 14.96, "O": 60.63, "Sn": 13.78, "Zn": 10.63}, "how_its_cells_were_made": "The learned potential PET-MAD-S 1.6 cooled 6 melts of about 102 atoms (starting temperature 3000 to 4100 K) at 65 to 800 K/ps, with its pressure corrected to DFT's, to 45% of their starting temperature, and then to 300 K in a few ps. VASP, in r²SCAN+rVV10 without spin, then relaxed each glass's atoms and volume at 0 K. Springs kept the hot anions from pairing. So fast a quench leaves more disorder than a real glass has, and the composition may really crystallise or unmix.", "cells": 6, "density": {"method": "The volume that VASP's r²SCAN+rVV10 gave after the learned potential's quench.", "known_error": "It was 4% from the measured density (root mean square) in 45 oxide glasses and dense films.", "g_per_cm3": 6.53}, "thermal_conductivity": {"method": "Calculated by the harmonic theory of Allen and Feldman, in r²SCAN+rVV10 without spin, by our plane-wave PAW DFT code. That relaxed each cell's atoms again at its volume, to 0.003 eV/Å, and found its force constants by perturbation theory, at 500 eV and Γ. They were interpolated to 4×4×4 wavevectors, with the long-ranged forces of the Born charges. A mode's diffusivity sums its couplings to the others by the heat flux, and we gave that sum's delta function a Gaussian's standard deviation of 0.93 to 1 meV, which is four spacings of the lower half of the modes. The modes have Bose–Einstein statistics, and the structure is frozen at every temperature. Anharmonicity, the long free paths of sound waves, any electrons' heat and a film's interfaces are left out.", "known_error": "It usually reads low, and it failed its check on films. For about 55 bulk oxide glasses at room temperature, it gave a median 0.8 of the measured value, and 0.65 to 1.1 for eight in ten. About a quarter of those were measured as diffusivities, which we multiplied by our own heat capacities. For 19 oxide and nitride films the median was 0.8 too, but that range was 0.5 to 1.6, and it predicted the changes between one laboratory's films no better than assuming none. In–Zn and In–Ga–Zn oxides read 0.45 to 0.75, and no oxide of Hf or Zr could be checked. Other temperatures are nearly unchecked, and the cold values can be much lower still, as Si₃N₄'s was at 100 K.", "numerical_tests": "In tests on three to fourteen oxide cells each, other k-points, a higher cutoff or HSE06 moved the value at 300 K by under 2%. Twice the atoms moved Al₂O₃'s by 2%, and SiO₂'s by −1 ± 8%. VASP's force constants, with our own sum, agreed within 3% in two cells.", "cautions": ["Some of these results are doubtful; see the notes after them."], "at_300_k_w_per_m_k": 0.805, "its_standard_error_over_the_cells": 0.01, "by_cell_at_300_k_w_per_m_k": {"1": 0.776, "2": 0.809, "3": 0.83, "4": 0.804, "5": 0.777, "6": 0.836}, "thermal_diffusivity_at_300_k_mm2_per_s": 0.318, "by_temperature_w_per_m_k": {"100 K": 0.451, "150 K": 0.593, "200 K": 0.691, "250 K": 0.759, "300 K": 0.805, "400 K": 0.862, "500 K": 0.893, "600 K": 0.911}, "notes_on_the_results": {"cautions": ["In cell 5, some interpolated modes away from Γ are imaginary, and are left out."]}}, "minimum_thermal_conductivity": {"method": "Cahill and Pohl's formula, for comparison, with the speeds of sound from Voigt's averages of VASP's r²SCAN+rVV10 elastic constants. For those a learned potential proposed how the ions follow a strain.", "known_error": "For about 75 oxides and nitrides, the value at 300 K was a median 1.0 times the measured one, and 0.7 to 1.6 for eight in ten. Such cells' Young's moduli average about a fifth under the measured ones, so the speeds are probably a tenth low.", "longitudinal_and_transverse_speeds_km_per_s": [5.11, 2.52], "at_300_k_w_per_m_k": 0.92, "at_high_temperature_w_per_m_k": 1.0}, "thermodynamics": {"method": "Our harmonic sums over the same r²SCAN+rVV10 modes of our DFT code, at constant volume.", "known_error": "They weren't checked against measurements. They leave out anharmonicity, expansion, the glass transition and the configurational entropy.", "heat_capacity_j_per_g_k": {"100 K": 0.175, "150 K": 0.253, "200 K": 0.313, "250 K": 0.357, "300 K": 0.389, "400 K": 0.428, "500 K": 0.45, "600 K": 0.463}, "vibrational_entropy_at_300_k_j_per_k_and_mole_of_atoms": 21.7, "zero_point_energy_mev_per_atom": 62.7}, "vibrations": {"method": "Our sums over the same harmonic r²SCAN+rVV10 modes and Allen–Feldman diffusivities of our DFT code, with the cells pooled. A participation ratio is 1 where all atoms share a mode's energy equally.", "known_error": "They weren't checked against measurements. In four cells of various glasses, VASP's wavenumbers agreed within about 5 cm⁻¹ (root mean square). So small a cell describes the lowest band poorly, and overstates a localised mode's participation ratio.", "columns": ["per cent of the modes", "their mean diffusivity in mm²/s", "per cent of the conductivity at 300 K", "their mean participation ratio at Γ", "per cent of the infrared intensity at Γ, by the Born charges of every cell"], "by_wavenumber_per_cm": {"0 to 50": [1.8, 0.841, 6.1, 0.18, 0.2], "50 to 100": [9.1, 0.462, 16.7, 0.27, 1.2], "100 to 150": [12.2, 0.402, 19.2, 0.32, 2.4], "150 to 200": [10.1, 0.379, 14.5, 0.38, 4.9], "200 to 250": [9.0, 0.306, 10.1, 0.38, 5.3], "250 to 300": [7.4, 0.211, 5.4, 0.35, 8.3], "300 to 350": [6.1, 0.219, 4.4, 0.3, 11.1], "350 to 400": [6.1, 0.224, 4.2, 0.25, 12.9], "400 to 450": [6.0, 0.245, 4.2, 0.25, 14.2], "450 to 500": [6.6, 0.261, 4.6, 0.27, 13.0], "500 to 550": [6.3, 0.251, 3.9, 0.26, 9.4], "550 to 600": [6.2, 0.23, 3.2, 0.24, 6.4], "600 to 650": [5.4, 0.199, 2.2, 0.21, 5.2], "650 to 700": [4.3, 0.127, 1.0, 0.14, 2.9], "700 to 750": [2.5, 0.067, 0.3, 0.07, 2.0], "750 to 800": [0.8, 0.021, 0.0, 0.04, 0.4], "800 to 850": [0.1, 0.009, 0.0, 0.02, 0.1]}}, "dielectric_response": {"method": "Perturbation theory in r²SCAN+rVV10 by our DFT code, on a shifted 2×2×2 mesh, with the ions' part from the harmonic modes at Γ. One soft mode can dominate that part in a cell, so these are medians over every cell.", "known_error": "These weren't themselves checked against measurements. In 356 oxide cells both constants were a median 2% above those of a method in VASP, whose static constant erred by about 25% against measured oxides. That one was 1.6 to 1.8 times too high for five of nine films with much La or Zr, and only 0.4 to 0.6 of the four highest measured constants, those of Nb₂O₅, SrTa₂O₆, LaLuO₃ and a bismuth borate.", "electronic_dielectric_constant": 4.42, "static_dielectric_constant": 15.4, "mean_born_charges_e": {"In": 3.31, "O": -2.11, "Sn": 4.0, "Zn": 2.18}}, "notes_on_the_results": {"remarks": ["3 of the 6 melts showed Bragg peaks at first, and ended amorphous only when cooled again, faster."]}, "run_times": ["r²SCAN+rVV10 relaxation, perturbation theory with a field and Allen–Feldman sums in our DFT code, 6 runs (99 to 104 atoms): 596 to 754 s each on 16 vCPUs (AMD EPYC)."]}